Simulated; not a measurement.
{"formula": "RaIF", "space_group": "P4/nmm", "property": "refractive index and optical absorption", "method": {"name": "r²SCAN+rVV10 by independent particles, moved to HSE06's gap, without excitons, local fields, phonons or spin–orbit coupling", "program": "dft", "known_error": "In our tests on 54 crystals with direct gaps over 1.2 eV, it missed the refractive index measured below the gap by 3% on average, while Abbe numbers were about a quarter too high, and absorption near the edge was often only half the measured."}, "notes": ["If p, d or f levels of I form a band edge, spin–orbit coupling mixes them, which can brighten a weak or forbidden transition, though not one that parity forbids, and can shrink the spread between polarisations.", "The onsets rest on HSE06's gap, which is too narrow in such halides, and leave out excitons, which lower a real edge and so take back part of that error. In our tests on five, that gap lay from 1.5 eV under the measured edge of absorption to 0.3 above it.", "The remaining notes are on the crystal's structure and ground state.", "Nearly all the compounds of Ra from which the hull is built are copies of like elements' compounds, so a missing competing phase is likelier than usual.", "The gap of a halide in r²SCAN+rVV10 is typically 25 to 35% too narrow, by our tests.", "With spin–orbit coupling a gap in r²SCAN+rVV10 is usually too narrow, so it needn't be nearer the real one than the gap without."], "caution": "Some of these results are doubtful; see the notes after them.", "structure": {"origin_choice": 2, "cell": {"a": 4.811, "c": 7.912}, "sites": [["Ra", "2c", 0.25, 0.25, 0.1717], ["I", "2c", 0.25, 0.25, 0.6535], ["F", "2a", 0.75, 0.25, 0]], "relaxed_in": "r²SCAN+rVV10", "starting_structure": "a calculated one, made by putting other elements into a structure from the Materials Project or the Crystallography Open Database, with its cell estimated from like compounds, by learned potentials and a fit to DFT's volumes"}, "values": {"refractive_index_at_long_wavelengths": 1.89, "electronic_permittivity": 3.57, "refractive_index_at_589_nm": 1.93, "refractive_index_at_589_nm_by_polarisation": {"across c": 1.93, "along c": 1.92}, "birefringence_at_long_wavelengths": 0.009, "birefringence_at_589_nm": 0.009, "abbe_number": 33, "onset_of_direct_absorption_at_1_per_μm_eV": 5.61, "onset_above_band_gap_eV": 0.41, "onset_of_direct_absorption_at_10_per_μm_eV": 6.13, "direct_absorption_at_589_nm_per_μm": 0, "efficiency_of_an_ideal_solar_cell_0.5_μm_thick_by_direct_absorption_percent": 0.0}, "ground_state": {"method": "r²SCAN+rVV10", "program": "dft", "energy_above_hull_meV_per_atom": 0, "magnetic_order": "none"}, "notes_on_the_results": {"notes": ["Every transition is moved up by 0.58 eV, which makes the least direct gap 5.20 eV, as in HSE06. That is also its band gap.", "The transition across r²SCAN+rVV10's least direct gap, at Γ, is forbidden or nearly so: its Kane energy 2|p|²/m is under 0.01 eV. The first transition at that point whose mean Kane energy is 1 eV or more lies 0.38 eV higher.", "Direct absorption that is under 1 per μm, but can still matter in a thick piece, begins at the least direct gap of 5.20 eV.", "Some polarisation reaches 1 per μm at 5.59 eV, and at 5.74 eV all of them do, a spread of 0.15 eV. By axis, it is first reached at 5.59 eV across c and 5.74 eV along c.", "Up to 12 eV, the mean ε₂, smoothed by 0.1 eV, has peaks of 10 at 7.2 eV and 3.2 at 10.2 eV.", "Spin–orbit coupling, which is left out, narrows the least direct gap by 0.41 eV, and may move the onsets by as much."]}, "run_times": {"this_property": ["HSE06 single point (6 atoms, 32 k-points): 13 s on 16 vCPUs (Intel Xeon).", "r²SCAN+rVV10 single point with independent-particle optics, 2 runs (6 atoms, 96 k-points): 30 s (1 k-point for the optics, 29 empty bands) and 3.0 min (43 empty bands, k·p interpolation between the k-points) on 4 vCPUs (Intel Xeon).", "Together these used 18 vCPU-minutes."]}}